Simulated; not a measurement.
{"series": "The ions of Zr(NMe2)ₙ(OH)2, in the gas", "what_changes": "the number of NMe2 ligands, n", "about": "These values are gathered from the members' own records, and the series may have further members that aren't given here. A pair of members is compared in the methods that have both. The methods disagree on it if two put it in opposite orders, each by more than any stated margin, and it's otherwise too close to tell if one is within that margin. Signs are counted likewise. A percentage is null where the mean size is within the margin. Agreement between methods doesn't show that they're right.", "quantities": [{"quantity": "the vertical ionisation energy, in eV", "methods_and_checks": ["Single points in PySCF, in a triple-zeta basis with diffuse functions (quadruple zeta for CCSD(T)), on ωB97X-D3(BJ) structures, with a shared spin–orbit shift and, unless the value is vertical, zero-point energy. A member may never have been made. The check that follows covers only the members that are marked as within it. On 24 measured vertical ionisation energies of transition metals' compounds (d⁰ and d¹⁰ halides and oxides, metallocenes and two carbonyls), ωB97M-V is off by a mean of 0.22 eV (2.3%), which passes the limit of 5% that was set beforehand, as do its trends."], "members": [{"member": "Zr(OH)2", "note": "The methods disagree on the spin of Zr(OH)2: the singlet is lower in ωB97M-V, by up to 0.05 eV. The relaxed Zr(OH)2 is taken as the triplet in every method. The lowest state of Zr(OH)2⁺ at the neutral's structure differs from the neutral's by more than one electron's orbital, so a spectrum's first strong band may be another's.", "ωB97M-V": 6.29, "PBE0-D3(BJ)": 6.47, "r²SCAN-D4": 6.51, "B2GP-PLYP-D3(BJ)": 6.42, "CCSD(T)": 6.5}, {"member": "Zr(NMe2)(OH)2", "ωB97M-V": 5.96, "PBE0-D3(BJ)": 5.98, "r²SCAN-D4": 5.97, "B2GP-PLYP-D3(BJ)": 5.92, "CCSD(T)": 5.98}, {"member": "Zr(NMe2)2(OH)2", "ωB97M-V": 7.75, "PBE0-D3(BJ)": 7.51, "r²SCAN-D4": 7.27, "B2GP-PLYP-D3(BJ)": 7.74}], "agreement": {"margin": 0.05, "all methods": {"on_each_member's_sign": {"agree": 3, "disagree": 0}, "on_each_pair's_order": {"agree": 3, "disagree": 0}}, "PBE0-D3(BJ) against ωB97M-V": {"on_each_member's_sign": {"agree": 3, "disagree": 0}, "on_each_pair's_order": {"agree": 3, "disagree": 0}, "mean_difference": -0.0133, "mean_absolute_difference_as_percent_of_the_mean_size": 2.2, "mean_absolute_difference_in_changes_between_members_as_percent_of_their_mean_size": 23.5}, "r²SCAN-D4 against ωB97M-V": {"on_each_member's_sign": {"agree": 3, "disagree": 0}, "on_each_pair's_order": {"agree": 3, "disagree": 0}, "mean_difference": -0.0833, "mean_absolute_difference_as_percent_of_the_mean_size": 3.5, "mean_absolute_difference_in_changes_between_members_as_percent_of_their_mean_size": 39.1}, "B2GP-PLYP-D3(BJ) against ωB97M-V": {"on_each_member's_sign": {"agree": 3, "disagree": 0}, "on_each_pair's_order": {"agree": 3, "disagree": 0}, "mean_difference": 0.0267, "mean_absolute_difference_as_percent_of_the_mean_size": 0.9, "mean_absolute_difference_in_changes_between_members_as_percent_of_their_mean_size": 9.5}, "CCSD(T) against ωB97M-V": {"on_each_member's_sign": {"agree": 2, "disagree": 0}, "on_each_pair's_order": {"agree": 1, "disagree": 0}, "mean_difference": 0.115, "mean_absolute_difference_as_percent_of_the_mean_size": 1.9, "mean_absolute_difference_in_changes_between_members_as_percent_of_their_mean_size": 57.6}}}, {"quantity": "the adiabatic ionisation energy, in eV", "methods_and_checks": ["Single points in PySCF, in a triple-zeta basis with diffuse functions (quadruple zeta for CCSD(T)), on ωB97X-D3(BJ) structures, with a shared spin–orbit shift and, unless the value is vertical, zero-point energy. A member may never have been made. Each ion has the lowest form that any start reached. Other isomers weren't searched for, and may lie lower. The check that follows covers only the members that are marked as within it. On 23 measured adiabatic ionisation energies of transition metals' compounds (small oxides, carbonyls, Cp compounds and three monofluorides), ωB97M-V is off by a mean of 0.22 eV (2.9%), which passes the limit of 5% that was set beforehand, as do its trends."], "members": [{"member": "Zr(OH)2", "note": "The methods disagree on the spin of Zr(OH)2: the singlet is lower in ωB97M-V, by up to 0.05 eV. The relaxed Zr(OH)2 is taken as the triplet in every method.", "ωB97M-V": 6.05, "PBE0-D3(BJ)": 6.12, "r²SCAN-D4": 6.11, "B2GP-PLYP-D3(BJ)": 6.12, "CCSD(T)": 6.15}, {"member": "Zr(NMe2)(OH)2", "ωB97M-V": 5.85, "PBE0-D3(BJ)": 5.86, "r²SCAN-D4": 5.88, "B2GP-PLYP-D3(BJ)": 5.83, "CCSD(T)": 5.9}, {"member": "Zr(NMe2)2(OH)2", "ωB97M-V": 7.05, "PBE0-D3(BJ)": 6.82, "r²SCAN-D4": 6.68, "B2GP-PLYP-D3(BJ)": 7.01}], "agreement": {"margin": 0.05, "all methods": {"on_each_member's_sign": {"agree": 3, "disagree": 0}, "on_each_pair's_order": {"agree": 3, "disagree": 0}}, "PBE0-D3(BJ) against ωB97M-V": {"on_each_member's_sign": {"agree": 3, "disagree": 0}, "on_each_pair's_order": {"agree": 3, "disagree": 0}, "mean_difference": -0.05, "mean_absolute_difference_as_percent_of_the_mean_size": 1.6, "mean_absolute_difference_in_changes_between_members_as_percent_of_their_mean_size": 25.0}, "r²SCAN-D4 against ωB97M-V": {"on_each_member's_sign": {"agree": 3, "disagree": 0}, "on_each_pair's_order": {"agree": 3, "disagree": 0}, "mean_difference": -0.0933, "mean_absolute_difference_as_percent_of_the_mean_size": 2.4, "mean_absolute_difference_in_changes_between_members_as_percent_of_their_mean_size": 35.8}, "B2GP-PLYP-D3(BJ) against ωB97M-V": {"on_each_member's_sign": {"agree": 3, "disagree": 0}, "on_each_pair's_order": {"agree": 3, "disagree": 0}, "mean_difference": 0.00333, "mean_absolute_difference_as_percent_of_the_mean_size": 0.7, "mean_absolute_difference_in_changes_between_members_as_percent_of_their_mean_size": 9.2}, "CCSD(T) against ωB97M-V": {"on_each_member's_sign": {"agree": 2, "disagree": 0}, "on_each_pair's_order": {"agree": 1, "disagree": 0}, "mean_difference": 0.075, "mean_absolute_difference_as_percent_of_the_mean_size": 1.3, "mean_absolute_difference_in_changes_between_members_as_percent_of_their_mean_size": 25.0}}}, {"quantity": "the adiabatic electron affinity, in eV", "methods_and_checks": ["Single points in PySCF, in a triple-zeta basis with diffuse functions (quadruple zeta for CCSD(T)), on ωB97X-D3(BJ) structures, with a shared spin–orbit shift and, unless the value is vertical, zero-point energy. A member may never have been made. Each ion has the lowest form that any start reached. Other isomers weren't searched for, and may lie lower. The check that follows covers only the members that are marked as within it. On 36 measured adiabatic electron affinities of transition metals' compounds (mostly oxides and carbonyls, with only two halides), ωB97M-V is off by a mean of 0.20 eV (9.8%), which passes the limit of 12% that was set beforehand, as do its trends."], "members": [{"member": "Zr(OH)2", "note": "The methods disagree on the spin of Zr(OH)2: the singlet is lower in ωB97M-V, by up to 0.05 eV. The relaxed Zr(OH)2 is taken as the triplet in every method.", "ωB97M-V": 0.65, "PBE0-D3(BJ)": 0.45, "r²SCAN-D4": 0.41, "B2GP-PLYP-D3(BJ)": 0.59, "CCSD(T)": 0.73}, {"member": "Zr(NMe2)(OH)2", "note": "Zr(NMe2)(OH)2⁻ holds its electron so weakly that more diffuse functions might bind it markedly more.", "ωB97M-V": 0.17, "PBE0-D3(BJ)": 0.14, "r²SCAN-D4": 0.12, "B2GP-PLYP-D3(BJ)": 0.27, "CCSD(T)": 0.37}, {"member": "Zr(NMe2)2(OH)2", "note": "In ωB97M-V the anion lies above the neutral and a free electron, so it's at best metastable.", "ωB97M-V": -0.49, "PBE0-D3(BJ)": -0.48, "r²SCAN-D4": -0.38, "B2GP-PLYP-D3(BJ)": -0.56}], "agreement": {"margin": 0.05, "all methods": {"on_each_member's_sign": {"agree": 3, "disagree": 0}, "on_each_pair's_order": {"agree": 3, "disagree": 0}}, "PBE0-D3(BJ) against ωB97M-V": {"on_each_member's_sign": {"agree": 3, "disagree": 0}, "on_each_pair's_order": {"agree": 3, "disagree": 0}, "mean_difference": -0.0733, "mean_absolute_difference_as_percent_of_the_mean_size": 18.3, "mean_absolute_difference_in_changes_between_members_as_percent_of_their_mean_size": 18.4}, "r²SCAN-D4 against ωB97M-V": {"on_each_member's_sign": {"agree": 3, "disagree": 0}, "on_each_pair's_order": {"agree": 3, "disagree": 0}, "mean_difference": -0.06, "mean_absolute_difference_as_percent_of_the_mean_size": 30.5, "mean_absolute_difference_in_changes_between_members_as_percent_of_their_mean_size": 30.7}, "B2GP-PLYP-D3(BJ) against ωB97M-V": {"on_each_member's_sign": {"agree": 3, "disagree": 0}, "on_each_pair's_order": {"agree": 3, "disagree": 0}, "mean_difference": -0.01, "mean_absolute_difference_as_percent_of_the_mean_size": 17.6, "mean_absolute_difference_in_changes_between_members_as_percent_of_their_mean_size": 14.9}, "CCSD(T) against ωB97M-V": {"on_each_member's_sign": {"agree": 2, "disagree": 0}, "on_each_pair's_order": {"agree": 1, "disagree": 0}, "mean_difference": 0.14, "mean_absolute_difference_as_percent_of_the_mean_size": 34.1, "mean_absolute_difference_in_changes_between_members_as_percent_of_their_mean_size": 25.0}}}, {"quantity": "the peak of the total cross section for ionisation by electrons, in Å²", "methods_and_checks": ["The binary-encounter-Bethe (BEB) model, on PySCF's Hartree–Fock orbitals with its threshold moved to DFT's ionisation energy, or on G₀W₀'s levels from ωB97X-D3(BJ). Both have core potentials beyond Ne. On 1 measured peak cross section of a transition metal's compound, BEB on Hartree–Fock's levels is off by 0.30 Å² (2.0%), but that is too few to judge."], "members": [{"member": "Zr(OH)2", "note": "The methods disagree on the spin of Zr(OH)2: the singlet is lower in ωB97M-V, by up to 0.05 eV. The relaxed Zr(OH)2 is taken as the triplet in every method.", "BEB on Hartree–Fock's levels": 8.77, "BEB on G₀W₀'s levels": 10.3}, {"member": "Zr(NMe2)(OH)2", "BEB on Hartree–Fock's levels": 16.1, "BEB on G₀W₀'s levels": 18.6}, {"member": "Zr(NMe2)2(OH)2", "BEB on Hartree–Fock's levels": 23.2, "BEB on G₀W₀'s levels": 26.9}], "agreement": {"BEB on G₀W₀'s levels against BEB on Hartree–Fock's levels": {"on_each_member's_sign": {"agree": 3, "disagree": 0}, "on_each_pair's_order": {"agree": 3, "disagree": 0}, "mean_difference": 2.58, "mean_absolute_difference_as_percent_of_the_mean_size": 16.1, "mean_absolute_difference_in_changes_between_members_as_percent_of_their_mean_size": 15.0}}}, {"quantity": "the mean static electronic polarisability, in Å³", "methods_and_checks": ["ωB97M-V without its VV10 term, in PySCF, with all electrons in x2c-TZVPPall and diffuse functions. The polarisability is the electronic part alone, from the dipole in small static fields. The check that follows covers only the members that are marked as within it. On 16 measured polarisabilities (of hydrides, halides, three metallocenes and OsO4), ωB97M-V is off by a mean of 0.31 Å³ (3.6%), which passes the limit of 6% that was set beforehand, as do its trends."], "members": [{"member": "Zr(OH)2", "note": "The methods disagree on the spin of Zr(OH)2: the singlet is lower in ωB97M-V, by up to 0.05 eV. The relaxed Zr(OH)2 is taken as the triplet in every method.", "ωB97M-V": 13.6}, {"member": "Zr(NMe2)(OH)2", "ωB97M-V": 14.7}, {"member": "Zr(NMe2)2(OH)2", "ωB97M-V": 18.1}]}]}